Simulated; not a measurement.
{"formula": "VIr", "space_group": "Cmmm", "property": "relaxed structure and ground state", "method": {"name": "B3LYP", "program": "dft", "in_general": "The crystal is relaxed with density functional theory in a plane-wave PAW code, using B3LYP, a hybrid functional that was fitted to molecules, with a fifth of exact exchange, with spin. DFT starts from a learned potential's guess (PET-MAD or PET-OMat) where that lies near the starting structure, and from the starting structure too where the guess goes far. A few collinear magnetic orders are tried wherever a moment survives, and the relaxation keeps the starting symmetry unless such an order lowers it. All this is at 0 K, for perfectly ordered crystals, without zero-point energy, spin–orbit coupling, a Hubbard U or long-range dispersion forces. Here r²SCAN relaxes each crystal first and searches its magnetic orders. B3LYP then relaxes it again on a coarser k-mesh, and its energy is corrected to the usual mesh by the change that r²SCAN shows between the two. In HSE06, where we tested it, that leaves an error of about 2 meV per atom in an insulator, and up to 20 in a metal. Where both functionals give a crystal no moments and a gap of over 0.15 eV, and r²SCAN shows that the coarser mesh displaces its structure, that is corrected in the same way.", "caveats": ["In a magnetic alloy or element, B3LYP has several states of the d orbitals, and one of lower symmetry may lie below this one. In our tests in HSE06 one did in four of eight such metals, by 0.04 to 0.21 eV per atom."]}, "notes": ["In a magnetic alloy or element, B3LYP has several states of the d orbitals, and one of lower symmetry may lie below this one. In our tests in HSE06 one did in four of eight such metals, by 0.04 to 0.21 eV per atom.", "B3LYP began from r²SCAN's result, and ran on a coarser k-mesh. Its energy is corrected to the usual mesh by the change that r²SCAN shows between the two, which in a metal leaves it uncertain by 5 to 20 meV per atom."], "values": {"volume_Å3_per_atom": 14.07, "density_g_per_cm3": 14.35, "band_gap_eV": 0.0, "magnetic_order": "antiferromagnetic", "net_spin_moment_μB_per_formula_unit": 0.0, "largest_atomic_spin_moment_μB": 0.74}, "structure": {"cell": {"a": 5.787, "b": 6.801, "c": 2.859}, "sites": [["V", "4g", 0.2044, 0, 0], ["Ir", "4j", 0, 0.2822, 0.5]], "relaxed_in": "B3LYP", "starting_structure": "a measured one from the Crystallography Open Database", "before_relaxation": {"space_group": "Cmmm", "cell": {"a": 5.791, "b": 6.756, "c": 2.796}, "sites": [["V", "4g", 0.22, 0, 0], ["Ir", "4j", 0, 0.28, 0.5]]}}, "measured": ["Measured at an unlisted temperature: a = 5.791 Å, b = 6.756 Å and c = 2.796 Å (Giessen and Grant, Acta Crystallographica 18, 1080, 1965; COD 2310206). The relaxed volume is 2.9% larger. In the measured cell, the relaxed fractional coordinates put every atom within 0.09 Å of its measured place."], "notes_on_the_results": {"notes": ["Relaxed VIr: space group Cmmm, 4 atoms in the primitive cell, 14.07 Å³ per atom, 14.35 g/cm³", "Neighbours: V has 3 V (1 at 2.37 and 2 at 2.86 Å) and 8 Ir (4 at 2.67 and 4 at 2.68 Å). Ir has 8 V (4 at 2.67 and 4 at 2.68 Å) and 5 Ir (2 at 2.86, 2 at 2.93 and 1 at 2.96 Å).", "Formation energy: −0.775 eV per atom, from bcc V (space group Im-3m) and fcc Ir (space group Fm-3m).", "Magnetism: undecided, since the lowest states are too close to rank with confidence. The results here are for one of them, which is antiferromagnetic, with no net moment. That doubt is from r²SCAN's search. Spins are opposed in all of the V–V pairs at 2.37 Å and in none at 2.86 Å. The spins form (110) layers 1.8 to 2.6 Å apart, two up and two down. The moments within atomic spheres, whose radii are about 0.4 of each atom's shortest bond and so grow with it, are V ±0.74 μB. This order is the lowest that a search in r²SCAN found from 13 collinear starts. In r²SCAN itself, the best order with opposed spins lies 1.2 meV per V below parallel spins.", "r²SCAN had relaxed the crystal to 13.59 Å³ per atom.", "Band gap (B3LYP): none, so it is a metal."]}, "run_times": {"this_calculation": ["r²SCAN single point, 19 runs: from 3 s (4 atoms, 432 k-points) to 30 s (8 atoms, 288 k-points, spin-polarised, light settings) on 4 vCPUs (AMD EPYC), summing to 4.6 min.", "r²SCAN single point, 3 runs (8 atoms, spin-polarised): from 11 s (792 k-points) to 34 s (2,016 k-points) on 16 vCPUs (AMD EPYC), summing to 59 s.", "r²SCAN relaxation (4 atoms, 686 k-points, 7 steps): 11 s on 4 vCPUs (AMD EPYC).", "r²SCAN relaxation, 4 runs: from 11 s (4 atoms, 4,056 k-points, 6 steps) to 1.8 min (8 atoms, 2,016 k-points, spin-polarised, 7 steps) on 16 vCPUs, summing to 3.2 min.", "B3LYP single point, 2 runs: 51 s (4 atoms, 432 k-points) and 16 min (8 atoms, 216 k-points, spin-polarised) on 16 vCPUs (AMD EPYC).", "B3LYP relaxation, 2 runs: 5.2 min (4 atoms, 432 k-points, 7 steps) and 43 min (8 atoms, 216 k-points, spin-polarised, 8 steps) on 16 vCPUs (Intel Xeon).", "Together these used 19 vCPU-hours."]}}